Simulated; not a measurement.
{"formula": "KLiPuBr5", "space_group": "C2/c", "property": "Bader charges", "method": {"name": "r²SCAN+U (U = 1 eV on Pu), with Bader's analysis of the density", "program": "our DFT code", "known_error": "In our tests on over 100 crystals, our DFT code's and VASP's mean charges of an element differed by 0.01 e in the median, and by about 0.3 e at most, in perchlorates, where our DFT code's match a calculation with all the electrons."}, "notes": ["Sites are numbered by element in the order of the structure's list, and are given only where an element's atoms differ by 0.05 e or more.", "A Bader charge is not an oxidation state: in a salt it's usually smaller, and in an alloy it also counts how the atoms share the space.", "Our own script averages the atoms' charges, and gives any maximum of the density on a bond between two like atoms of a non-metal or metalloid to those atoms.", "The values leave out spin–orbit coupling.", "The remaining notes are on the crystal's structure and ground state.", "With spin–orbit coupling a gap in r²SCAN+U is usually too narrow, so it needn't be nearer the real one than the gap without.", "r²SCAN+U can choose the wrong magnetic order, or give one to a crystal that really has none."], "caution": "The crystal's structure or ground state is in some doubt; see the notes after the results.", "values": {"mean_charges_e": {"K": 0.88, "Li": 0.9, "Pu": 1.96, "Br": -0.75}, "charges_of_unlike_sites_e": {"Br1": -0.7, "Br2": -0.76, "Br3": -0.76}, "mean_basin_volumes_Å3": {"K": 23.9, "Li": 4.0, "Pu": 21.6, "Br": 44.8}}, "structure": {"cell": {"a": 9.257, "b": 12.662, "c": 10.548, "beta": 112.93}, "sites": [["K", "4e", 0, 0.3605, 0.25], ["Li", "4e", 0, 0.6906, 0.25], ["Pu", "4a", 0, 0, 0], ["Br", "4e", 0, 0.0974, 0.25], ["Br", "8f", 0.1261, 0.1996, 0.6228], ["Br", "8f", 0.1837, 0.4314, 0.9386]], "relaxed_in": "r²SCAN+U (U = 1 eV on Pu)", "starting_structure": "a calculated one from the Alexandria database"}, "ground_state": {"method": "r²SCAN+U", "program": "our DFT code", "energy_above_hull_meV_per_atom": 32, "magnetic_order": "ferromagnetic", "kind_of_order_is_decided_in_this_method": false}, "notes_on_the_results": {"notes": ["The basins leave out 4% of the cell, where the density is under 0.001 electrons per bohr³.", "The remaining notes are on the crystal's structure and ground state.", "The ground state's moments on plutonium are the spins alone, without the orbital moments that spin–orbit coupling brings. The real moments on plutonium, and their order, may be quite different, or they may vanish.", "The magnetic order is undecided, since the lowest states are too close to rank with confidence."]}, "run_times": {"this_property": ["Our DFT code, r²SCAN+U single point with Bader charges (16 atoms, 96 k-points, spin-polarised): 1.8 min on 16 vCPUs (Intel Xeon)."]}}